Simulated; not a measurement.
{"formula": "CrPuO3", "space_group": "Pnma", "property": "altermagnetism and spin splitting", "method": {"name": "r²SCAN+U (U = 1 eV on Cr and 1 eV on Pu)", "program": "dft", "known_error": "Its classing of a given order agreed with a second analysis for all 137 antiferromagnets in our tests, and r²SCAN overstated the largest splitting by 40% in the one metal that we set against photoemission (Yang et al., arXiv:2405.12575)."}, "notes": ["These values belong to the calculated collinear order, which may well not be the real one, and another order would have others.", "In the calculated order, spins are opposed in half of the Cr–Pu pairs at 3.20 Å and in half at 3.33 Å. The real crystal's pattern can be another.", "The remaining notes are on the crystal's structure and ground state.", "The moments on plutonium are the spins alone, without the orbital moment, which opposes the spin and is usually as large or larger. The real moments on plutonium, and their order, may be quite different, or they may vanish. With five 5f electrons plutonium's real moment is about 1 μB at most, and with six it is zero, so a larger spin here doesn't mean a larger real moment.", "In our tests on oxides, the gap in r²SCAN with a U missed measured ones by 0.5 eV on average, and was about as often too wide as too narrow.", "With spin–orbit coupling a gap in r²SCAN+U is usually too narrow, so it needn't be nearer the real one than the gap without.", "r²SCAN+U can choose the wrong magnetic order, or give one to a crystal that really has none."], "caution": "The crystal's structure or ground state is in some doubt; see the notes after the results.", "structure": {"cell": {"a": 5.473, "b": 7.703, "c": 5.454}, "sites": [["Cr", "4a", 0, 0, 0], ["Pu", "4c", 0.0335, 0.25, 0.4963], ["O", "4c", 0.4852, 0.25, 0.572], ["O", "8d", 0.2035, 0.5358, 0.7034]], "relaxed_in": "r²SCAN+U (U = 1 eV on Cr and 1 eV on Pu)", "starting_structure": "a calculated one from the Open Quantum Materials Database"}, "values": {"is_altermagnet": true, "largest_spin_moment_within_a_sphere_μB": 4.43, "wave_type": "d", "mean_splitting_in_the_top_1_eV_of_filled_states_eV": 0.004, "mean_splitting_in_the_bottom_1_eV_of_empty_states_eV": 0.008, "largest_splitting_in_those_filled_states_eV": 0.024, "is_clearly_below_other_sorts_of_order": null, "best_other_order_less_best_altermagnet_meV_per_magnetic_atom": 0.6}, "ground_state": {"method": "r²SCAN+U", "program": "dft", "energy_above_hull_meV_per_atom": 0, "magnetic_order": "antiferromagnetic"}, "notes_on_the_results": {"notes": ["It is an altermagnet, of d-wave type. No translation or inversion takes one spin's atoms to the other's, but a twofold screw rotation does. So the two spins' bands are split, with a sign that changes across two surfaces through Γ. Of the orders that were searched, the best that isn't an altermagnet lies 0.6 meV per Cr or Pu atom higher. That compares the best order of each sort on the structure and k-points of the search's rougher runs, and so leaves out what each gains by relaxing. An order that alternates from cell to cell is no altermagnet. For each of the 7 distinct ways to double the cell, the one that is most like this order was also run, with no atom moved from this order's own relaxed structure. The lowest of those, which alternates across the (001) planes, lies 8.6 meV per Cr or Pu atom higher. The energy that is given for the best other order counts the lowest of the doubled cells too.", "The splittings leave out spin–orbit coupling, and are between each band and the same band of the other spin at its k-point. A mean splitting is over a mesh of 1,009 k-points that is skewed to keep off the planes where symmetry allows no splitting. The largest splitting found in the top 1 eV of the filled states is 0.024 eV, between −0.72 and −0.70 eV from the valence top, at a point near k = (0.02, 0.25, 0.3). Bands are paired in order of energy, which understates a splitting where they cross. Here k is in the reciprocal axes of the conventional cell.", "The remaining notes are on the crystal's structure and ground state.", "The lowest calculated mixture of competing phases rests on the fitted energy of Cr, with which that metal's compounds are usually off by 0.1 eV for each of its atoms, and seldom by over 0.3. Alloys and other metal-rich compounds of Cr are left out in r²SCAN+U, and one of them might lower the mixture.", "In rougher runs, whose k-points may differ, another magnetic order lies only 0.6 meV per Cr or Pu atom above the one that is given, and has a gap in r²SCAN+U that is about 0.3 eV narrower.", "In its magnetic order, a distortion shifts atoms by up to 0.01 Å, which is averaged out in the structure that is given."]}, "run_times": {"this_property": ["r²SCAN+U single point with band energies, 2 runs (20 atoms, 200 k-points, bands at 252 k-points, spin-polarised): 3.0 to 3.4 min each on 16 vCPUs (AMD EPYC).", "r²SCAN+U single point, 8 runs (spin-polarised): from 67 s (20 atoms, 128 k-points) to 5.4 min (40 atoms, 4×4×4 k-mesh) on 16 vCPUs (AMD EPYC), summing to 27 min.", "Together these used 8.8 vCPU-hours."]}}